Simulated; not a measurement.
{"formula": "Pd4PtAu3", "space_group": "I4/mmm", "property": "electric field gradients and quadrupole couplings", "method": {"name": "r²SCAN", "program": "our DFT code", "known_error": "These runs use our DFT code's usual PAW data, as the ground state did."}, "notes": ["The gradients are for atoms at rest. Vzz is the tensor's principal value of largest size. A coupling is the size of eQVzz/h, for the isotope's tabulated quadrupole moment Q (Stone, IAEA, INDC(NDS)-0833, 2021). A site's number counts its element's sites in the structure's order.", "Spin–orbit coupling is left out, which can move the gradients at and beside Pt and Au. In our tests it moved some heavy elements' by next to nothing, and Bi's in Bi₂Se₃ by over half.", "We haven't compared a gradient at Pt with measurement, so the known error doesn't cover it.", "The gradients are those of the magnetic state, whose order, uneven filling of the orbitals or slight distortion can give a site a gradient or an asymmetry that the structure's symmetry forbids. Where it makes a site's atoms differ, the largest is given. An NQR line leaves out the hyperfine field of that order, which would split it.", "The remaining notes are on the crystal's structure and ground state.", "The magnetic orders were compared without spin–orbit coupling, which is strong on Pt, and can change which is lowest."], "caution": "Some of these results are doubtful; see the notes after them.", "structure": {"cell": {"a": 4.002, "c": 15.883}, "sites": [["Pd", "8g", 0, 0.5, 0.1228], ["Pt", "2a", 0, 0, 0], ["Au", "2b", 0, 0, 0.5], ["Au", "4e", 0, 0, 0.2498]], "relaxed_in": "r²SCAN", "starting_structure": "a calculated one from the Alexandria database"}, "values": {"sites": {"Pd": {"Vzz_1e21_V_per_m2": 1.81, "asymmetry": 0.22, "isotope": "105Pd", "quadrupole_coupling_size_MHz": 28.8, "highest_NQR_line_MHz": 8.57}, "Pt": {"Vzz_1e21_V_per_m2": 5.99, "asymmetry": 0.0}, "Au1": {"Vzz_1e21_V_per_m2": 1.3, "asymmetry": 0.0, "Vzz_axis": "along c", "isotope": "197Au", "quadrupole_coupling_size_MHz": 17.2, "highest_NQR_line_MHz": 8.59}, "Au2": {"Vzz_1e21_V_per_m2": 0.29, "asymmetry": 0.0, "Vzz_axis": "along c", "isotope": "197Au", "quadrupole_coupling_size_MHz": 3.89, "highest_NQR_line_MHz": 1.95}}}, "ground_state": {"method": "r²SCAN", "program": "our DFT code", "energy_above_hull_meV_per_atom": 34, "magnetic_order": "ferromagnetic", "kind_of_order_is_decided_in_this_method": false}, "notes_on_the_results": {"notes": ["At Au2, a coarser mesh of k-points changes the gradient by 18%.", "By Löwdin's projections in our DFT code, Au1's d orbitals hold 9.69 electrons, and dxy + dx²−y² − (dxz + dyz)/2 − dz² is −0.03, with z along the axis of Vzz; Au2's d orbitals hold 9.73 electrons, and dxy + dx²−y² − (dxz + dyz)/2 − dz² is −0.01, with z along the axis of Vzz. These counts move charge from anions to cations, so they compare only between sites with like neighbours, and to about 0.03 electron. A positive imbalance makes Vzz more positive, but uneven p orbitals, which aren't counted, often outweigh it.", "The gradient at Pd and Pt is what is left of large parts that cancel. In our repeats of gradients over 0.3 × 10²¹ V/m² that passed our other checks, our DFT code's and VASP's sizes differed by over a quarter at 3 of 36 sites of Pd.", "The gradient at Au1 and Au2 is less sure than the known error says. Those of linear gold(I) were 11 to 38% too small, and those of square-planar gold(III) up to 1.9 mm/s off, most of all where the measured one is near zero.", "At Pd and Pt, a coarser mesh of k-points may change the gradient by up to a quarter, or by 0.04 × 10²¹ V/m² where it is small.", "The remaining notes are on the crystal's structure and ground state.", "The magnetic order is undecided, since the lowest states are too close to rank with confidence. DFT often gives a metal weak moments that the real one lacks, so this one's may not be real.", "Spin–orbit coupling takes the ground state's density of states at the Fermi level from 0.69 to 0.94 per eV per atom. So large a change may come from a sharp peak, and is then unreliable.", "Spin–orbit coupling takes the ground state's largest spin moment from 0.33 to 0.15 μB."]}, "run_times": {"this_property": ["Our DFT code, r²SCAN single point with electric field gradients (8 atoms, 3,087 k-points, spin-polarised): 56 s on 16 vCPUs (Intel Xeon).", "Our DFT code, r²SCAN single point with electric field gradients on a coarser k-mesh as a check (8 atoms, 1,600 k-points, spin-polarised): 4.2 min on 4 vCPUs (Intel Xeon).", "Our DFT code, r²SCAN single point (8 atoms, 784 k-points, spin-polarised): 96 s on 4 vCPUs (AMD EPYC).", "Together these used 38 vCPU-minutes."]}}